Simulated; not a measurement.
{"formula": "Ba2Ir2SnSi", "space_group": "P4mm", "property": "one free layer's structure and bands, and the energy to peel it off the crystal", "method": {"name": "r²SCAN+rVV10", "program": "dft", "known_error": "Layers with moments or a Hubbard U are all but untested against measurement, and in our tests of r²SCAN+rVV10 on others its exfoliation energies lay within the wide scatter of measurements for three crystals and 35% under the one measurement for a fourth, and of gapless layers only graphene has been compared, whose work function it put 0.3 eV too low."}, "notes": ["The layer is polar, so its work functions are for its lower face and then its upper one, by the heights in its structure.", "The layer's values leave out spin–orbit coupling.", "The free layer keeps the order of spins that it has within the crystal, and no other was tried.", "r²SCAN can give a metal moments that the real one lacks, so the layer's may be false, and so may the bands that it has with them.", "The layer was relaxed with about 14 Å of vacuum between its images, keeping its symmetry, and wasn't tested for distortions or unstable vibrations. Its cell is converged to about 0.3% by its stress, with any steps made between relaxations in fixed cells.", "The space group and the ground state are the bulk crystal's, as are the sizes of the errors in the later notes, though their warnings about the method hold for the layer too.", "The remaining notes are on the crystal's structure and ground state.", "r²SCAN+rVV10 can give a metal moments that are too large, or that the real one lacks, and can choose the wrong order."], "caution": "Some of these results are doubtful; see the notes after them.", "structure": {"free_layer": {"layer_group_in_its_standard_setting": "p4mm", "cell": {"a": 4.249, "b": 4.249, "gamma": 90.0}, "columns": ["element", "x", "y", "height_Å"], "atoms": [["Ba", 0.5, 0.5, -2.856], ["Ba", 0.0, 0.0, 2.856], ["Ir", 0.0, 0.5, 0.223], ["Ir", 0.5, 0.0, 0.223], ["Sn", 0.0, 0.0, -1.349], ["Si", 0.5, 0.5, 1.303]], "relaxed_in": "r²SCAN+rVV10"}, "bulk_crystal": {"cell": {"a": 4.249, "c": 9.734}, "sites": [["Ba", "1a", 0, 0, 0], ["Ba", "1b", 0.5, 0.5, 0.4019], ["Ir", "2c", 0.5, 0, 0.7232], ["Sn", "1a", 0, 0, 0.5623], ["Si", "1b", 0.5, 0.5, 0.8321]], "relaxed_in": "r²SCAN+rVV10", "starting_structure": "a calculated one from the Open Quantum Materials Database"}}, "values": {"exfoliation_energy_meV_per_Å2": 38.2, "exfoliation_energy_meV_per_atom": 115, "layer_band_gap_eV": 0.0, "layer_states_at_fermi_level_per_eV_per_atom": 0.78, "layer_work_function_eV": [2.61, 2.54], "layer_step_in_vacuum_level_eV": 0.07, "layer_magnetic_order": "ferromagnetic", "layer_net_moment_μB_per_formula_unit": 0.87, "layer_thickness_between_outermost_nuclei_Å": 5.71, "layer_strain_when_freed_percent": 0.0, "layer_spacing_in_the_crystal_Å": 9.73, "shortest_contact_between_layers_Å": 4.93}, "ground_state": {"method": "r²SCAN+rVV10", "program": "dft", "energy_above_hull_meV_per_atom": 115, "magnetic_order": "ferromagnetic", "kind_of_order_is_decided_in_this_method": false}, "notes_on_the_results": {"notes": ["Those differ slightly, which adds to the error of any difference between the runs, and can by itself fail a check.", "The shortest contact between the crystal's layers is Ba–Ba, which may be partly a chemical bond, unlike those in the van der Waals crystals of our tests.", "The remaining notes are on the crystal's structure and ground state.", "The magnetic order is undecided, since a rougher run with opposed spins, which are slight within the atomic spheres, ended near or below parallel spins and wasn't followed up."]}, "run_times": {"this_property": ["r²SCAN+rVV10 single point, 2 runs (6 atoms, 1,183 k-points, spin-polarised): 10 to 42 s each on 16 vCPUs (AMD EPYC).", "r²SCAN+rVV10 single point, 2 runs (6 atoms, 169 k-points, spin-polarised, cell with vacuum): 2.5 to 3.8 min each on 4 vCPUs (Intel Xeon).", "r²SCAN+rVV10 relaxation in a fixed cell, 2 runs (6 atoms, 169 k-points, spin-polarised, cell with vacuum, 5 steps): 69 to 88 s each on 16 vCPUs (AMD EPYC).", "r²SCAN+rVV10 single point with band energies (6 atoms, 169 k-points, bands at 77 k-points, spin-polarised, cell with vacuum): 43 s on 16 vCPUs (AMD EPYC).", "Together these used 92 vCPU-minutes."]}}